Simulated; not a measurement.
{"formula": "K2LaCdF8", "space_group": "Pmmm", "property": "electric field gradients and quadrupole couplings", "method": {"name": "r²SCAN", "program": "dft", "known_error": "In our tests on 74 crystals, none a known magnet or with a U, 83 quadrupole couplings lay typically 10% from the measured ones, but small ones can be far off, and in four salts with nearly degenerate d orbitals Fe's Mössbauer splittings were mostly 1.6 to 3 times too large."}, "notes": ["The gradients are for atoms at rest. Vzz is the tensor's principal value of largest size. A coupling is the size of eQVzz/h, for the isotope's tabulated quadrupole moment Q (Stone, IAEA, INDC(NDS)-0833, 2021). A site's number counts its element's sites in the structure's order.", "The gradients are those of the magnetic state, whose order, uneven filling of the orbitals or slight distortion can give a site a gradient or an asymmetry that the structure's symmetry forbids. Where it makes a site's atoms differ, the largest is given. An NQR line leaves out the hyperfine field of that order, which would split it.", "The remaining notes are on the crystal's structure and ground state.", "Where the moments lie on non-metals, the gap in r²SCAN can be far narrower than a hybrid functional's.", "r²SCAN can choose the wrong magnetic order, or give one to a crystal that really has none."], "caution": "Some of these results are doubtful; see the notes after them.", "structure": {"cell": {"a": 4.266, "b": 6.038, "c": 7.637}, "sites": [["K", "2q", 0, 0, 0.2537], ["La", "1f", 0.5, 0.5, 0], ["Cd", "1h", 0.5, 0.5, 0.5], ["F", "2m", 0, 0.2854, 0], ["F", "2n", 0, 0.3364, 0.5], ["F", "4v", 0.5, 0.274, 0.2626]], "relaxed_in": "r²SCAN", "starting_structure": "a calculated one from the Alexandria database"}, "values": {"sites": {"K": {"Vzz_1e21_V_per_m2": 2.59, "asymmetry": 0.69, "isotope": "39K", "quadrupole_coupling_size_MHz": 3.78, "highest_NQR_line_MHz": 2.03}, "La": {"Vzz_1e21_V_per_m2": 7.42, "asymmetry": 0.98, "isotope": "139La", "quadrupole_coupling_size_MHz": 36.9, "highest_NQR_line_MHz": 7.1}, "Cd": {"Vzz_1e21_V_per_m2": -5.99, "asymmetry": 0.56}, "F1": {"Vzz_1e21_V_per_m2": 2.74, "asymmetry": 0.37}, "F2": {"Vzz_1e21_V_per_m2": 25.7, "asymmetry": 0.28}, "F3": {"Vzz_1e21_V_per_m2": 4.27, "asymmetry": 0.59}}}, "ground_state": {"method": "r²SCAN", "program": "dft", "energy_above_hull_meV_per_atom": 63, "magnetic_order": "ferromagnetic", "kind_of_order_is_decided_in_this_method": false}, "notes_on_the_results": {"notes": ["Where the asymmetry is near 1, Vzz's sign and axis say little.", "The remaining notes are on the crystal's structure and ground state.", "The magnetic order is undecided, since the lowest states are too close to rank with confidence."]}, "run_times": {"this_property": ["r²SCAN single point with electric field gradients (12 atoms, 200 k-points, spin-polarised): 54 s on 4 vCPUs (Intel Xeon)."]}}